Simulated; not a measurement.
{"formula": "Fe2Te", "space_group": "P-3m1", "property": "one free layer's structure and bands, and the energy to peel it off the crystal", "method": {"name": "r²SCAN+rVV10", "program": "dft", "known_error": "Layers with moments or a Hubbard U are all but untested against measurement, and in our tests of r²SCAN+rVV10 on others its exfoliation energies lay within the wide scatter of measurements for three crystals and 35% under the one measurement for a fourth, and of gapless layers only graphene has been compared, whose work function it put 0.3 eV too low."}, "notes": ["The layer's values leave out spin–orbit coupling.", "The free layer keeps the order of spins that it has within the crystal, and no other was tried.", "r²SCAN can give a metal moments that the real one lacks, so the layer's may be false, and so may the bands that it has with them.", "The shortest contact between the crystal's layers is Te–Te.", "The layer was relaxed with about 14 Å of vacuum between its images, keeping its symmetry, and wasn't tested for distortions or unstable vibrations. Its cell is converged to about 0.3% by its stress, with any steps made between relaxations in fixed cells.", "The space group and the ground state are the bulk crystal's, as are the sizes of the errors in the later notes, though their warnings about the method hold for the layer too.", "The remaining notes are on the crystal's structure and ground state.", "r²SCAN+rVV10 can give a metal moments that are too large, or that the real one lacks, and can choose the wrong order.", "r²SCAN puts the magnetic metals Cr, Fe and Co too low in energy beside many of their compounds, so this crystal's energy above the hull may be too high."], "caution": "The crystal's structure or ground state is in some doubt; see the notes after the results.", "structure": {"free_layer": {"layer_group_in_its_standard_setting": "p-3m1", "cell": {"a": 4.194, "b": 4.194, "gamma": 120.0}, "columns": ["element", "x", "y", "height_Å", "moment_within_its_sphere_μB"], "atoms": [["Fe", 0.0, 0.0, -1.146, 2.8], ["Fe", 0.3333, 0.6667, -0.541, 2.96], ["Fe", 0.6667, 0.3333, 0.541, 2.96], ["Fe", 0.0, 0.0, 1.146, 2.8], ["Te", 0.6667, 0.3333, -2.201, 0.05], ["Te", 0.3333, 0.6667, 2.201, 0.05]], "relaxed_in": "r²SCAN+rVV10"}, "bulk_crystal": {"cell": {"a": 4.186, "c": 7.518}, "sites": [["Fe", "2c", 0, 0, 0.1526], ["Fe", "2d", "1/3", "2/3", 0.0716], ["Te", "2d", "1/3", "2/3", 0.7066]], "relaxed_in": "r²SCAN+rVV10", "starting_structure": "a calculated one from the Alexandria database"}}, "values": {"exfoliation_energy_meV_per_Å2": 25.4, "exfoliation_energy_meV_per_atom": 64, "layer_band_gap_eV": 0.0, "layer_states_at_fermi_level_per_eV_per_atom": 0.43, "layer_work_function_eV": 4.12, "layer_magnetic_order": "ferromagnetic", "layer_net_moment_μB_per_formula_unit": 5.81, "layer_thickness_between_outermost_nuclei_Å": 4.4, "layer_strain_when_freed_percent": 0.2, "layer_spacing_in_the_crystal_Å": 7.52, "shortest_contact_between_layers_Å": 3.94}, "ground_state": {"method": "r²SCAN+rVV10", "program": "dft", "energy_above_hull_meV_per_atom": 67, "magnetic_order": "ferromagnetic", "kind_of_order_is_decided_in_this_method": false}, "notes_on_the_results": {"notes": ["The remaining notes are on the crystal's structure and ground state.", "The magnetic order is undecided, since the lowest states are too close to rank with confidence."]}, "run_times": {"this_property": ["r²SCAN+rVV10 single point, 4 runs (6 atoms, 1,521 k-points, spin-polarised): 13 to 53 s each on 16 vCPUs (AMD EPYC), summing to 1.9 min.", "r²SCAN+rVV10 single point, 2 runs (6 atoms, 169 k-points, spin-polarised, cell with vacuum): 14 to 16 s each on 4 vCPUs (AMD EPYC).", "r²SCAN+rVV10 relaxation in a fixed cell, 3 runs (6 atoms, 169 k-points, spin-polarised, cell with vacuum): from 7 s (3 steps) to 10 s (4 steps) on 16 vCPUs (AMD EPYC), summing to 25 s.", "r²SCAN+rVV10 single point with band energies (6 atoms, 169 k-points, bands at 115 k-points, spin-polarised, cell with vacuum): 14 s on 16 vCPUs (AMD EPYC).", "Together these used 42 vCPU-minutes."]}}